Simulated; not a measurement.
{"material": "amorphous Hf₆₃Zr₃₇ oxide", "family": "amorphous high-κ oxides", "design": {"base": "Zr", "second": "Hf", "second_percent": 63, "third": null, "third_percent": 0, "fourth": null, "fourth_percent": 0, "nitrogen": 0}, "nominal_atomic_percent": {"Hf": 21.0, "O": 66.67, "Zr": 12.33}, "method": "One cell of this glass, which learned potentials quenched from the melt and DFT then relaxed. One cell's values scatter about the glass's. Springs kept the hot anions from pairing. So fast a quench leaves more disorder than a real glass has, and the composition may really crystallise or unmix. VASP then calculated the cells in r²SCAN+rVV10 at one k-point, without spin. A cell counts as relaxed if no force is over 0.15 eV/Å. A learned potential proposes how the ions follow a strain or a field, and directions in which it slides are pinned. That can leave one cell's modulus a fifth too high. The moduli are Voigt's averages, an upper bound. Neighbours are counted within 1.32 times the cation's usual distance to its three nearest anions, and their means are over the cations. The mean bond length averages each kind of bond's median. The formation energy is from the elements' crystals and molecules, whose runs had their own cutoff and k-meshes, with no correction. The electrons' responses are plain r²SCAN's. The spectrum is of independent electrons on a finer mesh, with the empty bands raised by HSE06's shift. Tauc's line is fitted where α is 30,000 to 200,000 per cm, and no gap is given where it ends well below the cells' lowest transitions. The index is at 633 nm, from ε∞ in a finite field, with that spectrum's dispersion.", "check_against_measurements": {"summary": "Against measurements on dense films and bulk glasses of oxides and oxynitrides, this method's mean error, and its root-mean-square error in a change, were: density 1% low and 5% (45 cases); Young's modulus 18% low and 21% (29 cases); index 1% high and 3% (34 cases); dielectric constant κ 3% low and 37% (76 cases); Tauc gap 13% low and 23% (31 cases, and 1 with no value). Over amorphous materials of all sorts, they were 1% high and 2% for 50 bond lengths, and 1% high and 13% for 53 coordination numbers. No formation energy or thermal conductivity was compared.", "properties": {"density": {"bar": "met", "least_change_taken_as_resolved": "12%"}, "Young's modulus": {"bar": "missed, with an error in a change of 21% (23% among films), against a bar of 11% and 64% for predicting no change", "least_change_taken_as_resolved": "26%"}, "refractive index": {"bar": "missed, with an error in a change of 4.1% among films, against a bar of 3.5% and 19% for predicting no change", "least_change_taken_as_resolved": "7%"}, "dielectric constant κ": {"bar": "missed, with an error in a change of 37% (45% among films), against a bar of 15% and 90% for predicting no change", "least_change_taken_as_resolved": "57%"}, "Tauc gap": {"bar": "missed, with an error in a change of 23%, against a bar of 9% and 39% for predicting no change", "least_change_taken_as_resolved": "26%"}, "mean bond length": {"bar": "missed, with an error in a change of 2.7% among films, against a bar of 2% and 22% for predicting no change", "least_change_taken_as_resolved": "4%"}, "mean coordination number": {"bar": "missed, with an error in a change of 13% (15% among films), against a bar of 10% and 69% for predicting no change", "least_change_taken_as_resolved": "17%"}}}, "known_limit": "In the comparison with measurements, five of nine films with much La or Zr had a calculated κ of 1.6 to 1.8 times the measured one, though two of LaLuO₃ had a third too little. So a rise in κ that comes from adding either may not be real.", "atoms_in_the_cell": {"Hf": 21, "O": 68, "Zr": 13}, "density_g_per_cm3": 8.078, "youngs_modulus_gpa": 145.86, "mean_coordination": 6.529, "mean_bond_length_angstrom": 2.126, "formation_energy_ev_per_atom": -3.713, "static_dielectric_constant": 21.791, "refractive_index": 2.149, "tauc_gap_ev": 5.166, "bulk_modulus_gpa": 140.61, "shear_modulus_gpa": 54.954, "electronic_dielectric_constant": 4.472, "hse06_gap_between_levels_at_gamma_ev": 5.033, "failures": [], "structure_from_the_learned_potential": {"cubic_cell_side_angstrom": 10.762, "positions_angstrom": {"Hf": [[6.44, 0.881, 6.309], [3.501, 2.72, 7.552], [1.671, 5.31, 8.187], [8.009, 3.668, 6.101], [7.679, 5.834, 9.437], [1.998, 10.717, 9.53], [10.613, 8.083, 9.703], [4.668, 4.358, 10.341], [10.291, 2.995, 9.187], [0.311, 2.414, 6.175], [7.556, 5.93, 3.518], [3.555, 7.781, 9.503], [9.861, 10.248, 7.269], [10.071, 3.678, 3.286], [5.061, 3.788, 4.619], [7.72, 3.178, 0.74], [3.252, 0.937, 4.566], [1.587, 5.821, 4.492], [6.949, 9.268, 8.658], [6.69, 8.714, 5.145], [8.808, 10.719, 0.311]], "O": [[1.533, 7.048, 9.21], [8.81, 4.25, 9.997], [8.233, 4.051, 2.462], [0.211, 6.971, 0.679], [5.228, 9.845, 6.028], [2.19, 0.95, 2.828], [0.849, 1.619, 10.335], [3.036, 3.66, 0.739], [10.411, 1.344, 7.864], [3.123, 9.328, 8.215], [0.578, 9.63, 8.584], [1.419, 3.258, 7.771], [3.159, 0.744, 0.424], [10.361, 8.47, 6.323], [8.934, 9.674, 9.097], [1.549, 9.067, 2.724], [5.05, 7.376, 5.268], [6.971, 10.462, 10.44], [7.554, 2.171, 7.283], [5.576, 5.206, 3.003], [3.353, 4.447, 8.72], [8.958, 1.867, 10.424], [2.402, 6.158, 2.573], [6.734, 2.478, 4.785], [7.488, 7.674, 10.265], [5.893, 2.235, 0.843], [10.592, 0.34, 5.479], [0.8, 3.932, 4.616], [6.393, 7.757, 3.182], [10.395, 9.47, 0.495], [5.681, 5.734, 8.958], [3.337, 1.068, 8.652], [7.12, 10.692, 4.298], [0.78, 5.937, 6.453], [4.755, 4.101, 6.634], [9.81, 3.8, 7.226], [6.579, 5.038, 5.257], [6.551, 7.844, 7.28], [3.686, 6.884, 7.569], [5.253, 8.737, 9.9], [3.51, 5.156, 4.618], [5.103, 2.73, 9.198], [8.147, 7.329, 5.078], [4.472, 2.283, 3.371], [5.288, 10.461, 1.285], [0.082, 7.123, 3.904], [2.46, 9.101, 10.708], [2.26, 2.161, 5.819], [10.411, 1.788, 2.586], [9.483, 6.858, 8.529], [9.113, 5.048, 4.752], [4.43, 10.383, 3.545], [3.557, 6.114, 10.755], [0.653, 4.046, 1.796], [8.652, 6.685, 2.093], [7.733, 5.394, 7.375], [4.325, 8.104, 1.781], [6.573, 4.796, 0.257], [8.132, 9.326, 1.708], [0.71, 4.588, 9.823], [5.917, 0.218, 8.275], [4.604, 1.669, 6.025], [7.932, 1.216, 2.049], [9.348, 2.453, 4.893], [7.88, 10.009, 6.68], [9.877, 9.617, 3.573], [2.373, 10.125, 5.532], [2.465, 7.655, 4.969]], "Zr": [[9.13, 0.665, 3.761], [9.989, 8.102, 2.135], [1.715, 2.223, 1.313], [9.531, 6.542, 6.409], [1.713, 5.545, 0.767], [0.834, 9.057, 4.637], [3.624, 8.685, 6.38], [4.344, 6.76, 3.345], [6.341, 8.625, 1.043], [5.134, 0.9, 10.075], [5.917, 0.976, 2.736], [5.579, 5.992, 6.948], [3.159, 9.861, 1.843]]}}, "structure_relaxed_by_dft": {"cubic_cell_side_angstrom": 10.738, "positions_angstrom": {"Hf": [[6.431, 0.865, 6.3], [3.492, 2.707, 7.53], [1.725, 5.334, 8.146], [7.983, 3.652, 6.08], [7.651, 5.83, 9.414], [1.977, 10.697, 9.504], [10.578, 8.063, 9.685], [4.664, 4.341, 10.331], [10.278, 3.014, 9.151], [0.314, 2.411, 6.15], [7.526, 5.91, 3.505], [3.548, 7.768, 9.504], [9.839, 10.23, 7.26], [10.034, 3.675, 3.271], [5.033, 3.783, 4.594], [7.708, 3.175, 0.721], [3.251, 0.919, 4.567], [1.574, 5.801, 4.472], [6.935, 9.247, 8.639], [6.675, 8.689, 5.123], [8.795, 10.71, 0.309]], "O": [[1.528, 7.036, 9.209], [8.799, 4.258, 9.971], [8.193, 4.04, 2.46], [0.192, 6.951, 0.678], [5.226, 9.806, 6.036], [2.189, 0.933, 2.836], [0.844, 1.624, 10.306], [3.021, 3.649, 0.74], [10.437, 1.339, 7.851], [3.118, 9.302, 8.205], [0.581, 9.592, 8.552], [1.423, 3.298, 7.712], [3.129, 0.736, 0.428], [10.332, 8.454, 6.307], [8.92, 9.655, 9.083], [1.551, 9.036, 2.725], [5.034, 7.347, 5.273], [6.959, 10.451, 10.417], [7.561, 2.148, 7.27], [5.54, 5.195, 2.99], [3.359, 4.404, 8.722], [8.948, 1.875, 10.386], [2.395, 6.15, 2.565], [6.709, 2.466, 4.764], [7.473, 7.675, 10.239], [5.874, 2.249, 0.844], [10.572, 0.34, 5.465], [0.791, 3.915, 4.599], [6.369, 7.744, 3.183], [10.383, 9.461, 0.494], [5.653, 5.733, 8.95], [3.326, 1.064, 8.632], [7.122, 10.663, 4.294], [0.78, 5.927, 6.43], [4.755, 4.075, 6.617], [9.779, 3.784, 7.197], [6.557, 5.023, 5.232], [6.532, 7.812, 7.279], [3.632, 6.827, 7.571], [5.241, 8.742, 9.881], [3.491, 5.141, 4.628], [5.114, 2.72, 9.172], [8.125, 7.31, 5.07], [4.444, 2.277, 3.356], [5.271, 10.455, 1.28], [0.067, 7.099, 3.899], [2.441, 9.079, 10.686], [2.261, 2.157, 5.799], [10.396, 1.786, 2.557], [9.445, 6.848, 8.501], [9.083, 5.027, 4.734], [4.45, 10.35, 3.555], [3.551, 6.096, 10.733], [0.636, 4.055, 1.793], [8.618, 6.668, 2.082], [7.698, 5.357, 7.362], [4.319, 8.088, 1.757], [6.571, 4.796, 0.254], [8.127, 9.312, 1.712], [0.73, 4.588, 9.781], [5.907, 0.223, 8.252], [4.598, 1.653, 6.009], [7.921, 1.213, 2.028], [9.323, 2.442, 4.868], [7.858, 9.973, 6.675], [9.867, 9.595, 3.57], [2.376, 10.092, 5.534], [2.464, 7.624, 4.955]], "Zr": [[9.116, 0.664, 3.743], [9.963, 8.086, 2.134], [1.698, 2.215, 1.321], [9.51, 6.52, 6.393], [1.7, 5.527, 0.746], [0.831, 9.038, 4.641], [3.616, 8.649, 6.379], [4.308, 6.755, 3.338], [6.331, 8.619, 1.045], [5.117, 0.894, 10.052], [5.906, 0.988, 2.739], [5.567, 5.964, 6.931], [3.149, 9.836, 1.835]]}}, "run_times": ["melt and quench on the learned potential PET-MAD-S 1.6, 2 runs (99 atoms): 6,845 to 6,940 s each on 4 vCPUs (AMD EPYC).", "r²SCAN+rVV10 relaxation in VASP, 6 runs (99 to 102 atoms): 305 to 426 s each on 16 vCPUs (AMD EPYC, Intel Xeon).", "r²SCAN response to a field in VASP, 4 runs (99 to 102 atoms): 1,109 to 2,073 s each on 16 vCPUs (AMD EPYC, Intel Xeon).", "r²SCAN+rVV10 force constants in VASP, 4 runs (99 to 102 atoms): 506 to 821 s each on 16 vCPUs (AMD EPYC, Intel Xeon).", "r²SCAN+rVV10 elastic constants in VASP, 6 runs (99 to 102 atoms): 877 to 1,688 s each on 16 vCPUs (AMD EPYC, Intel Xeon).", "HSE06 levels in VASP, 4 runs (99 to 102 atoms): 206 to 380 s each on 16 vCPUs (AMD EPYC).", "r²SCAN optical spectrum in VASP, 4 runs (99 to 102 atoms): 489 to 1,205 s each on 16 vCPUs (AMD EPYC, Intel Xeon).", "melt and quench on the learned potential PET-MAD-S 1.6 (with VASP's single points, to correct its pressure), 4 runs (99 to 102 atoms): 5,967 to 8,184 s each on 4 vCPUs (AMD EPYC)."]}